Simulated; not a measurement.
{"formula": "DyPS4", "space_group": "I4_1/acd", "property": "point defect", "of": {"defect": "interstitial S"}, "method": {"name": "DD-RSH-CAM supercell at one k-point, with the atoms held where r²SCAN left them after a search in PBEsol, and corrected for its size", "program": "VASP 6.6.1, with our DFT code for the band gap and the permittivities, and pydefect 0.10.1 for the correction"}, "notes": ["Charges from +2 to −2 were calculated, in a supercell of 48 atoms whose images lie 10.7 Å apart. There, at one mean-value k-point, away from Γ, VASP relaxed 16 defect structures with PBEsol, and then, with r²SCAN, the best at each charge that the defect held. A relaxation stops, often at its first step in the second functional, once it is predicted to gain under 4 meV more in the first or 8 meV in the second, and that gain is counted. One that runs out of steps may have up to 50 meV left. The size correction (after Kumagai and Oba) uses a static permittivity of 10.3 to 11.7 by axis.", "Only its likeliest places were calculated, so a lower one may have been missed. Only the nearest neighbours are listed, so longer bonds may be left out.", "The remaining notes are on the crystal's structure and ground state.", "Dy is calculated as trivalent, with its 4f electrons held in the core, so their moment and levels are left out. Its PAW file is pslibrary's, regenerated with an added f projector that was set by agreement with VASP.", "The gap in r²SCAN is usually too narrow, but the 4f levels that are left out, above all Pr's and Tb's, can really lie inside a wide gap, and make the real one narrower still."], "caution": "Some of these results are doubtful; see the notes after them.", "structure": {"origin_choice": 2, "cell": {"a": 10.723, "c": 19.05}, "sites": [["Dy", "8a", 0, 0.25, 0.375], ["Dy", "8b", 0, 0.25, 0.125], ["P", "16e", 0.0376, 0, 0.25], ["S", "32g", 0.0661, 0.0042, 0.8394], ["S", "32g", 0.0878, 0.1134, 0.0033]], "relaxed_in": "r²SCAN", "starting_structure": "a measured one from the Crystallography Open Database"}, "values": {"host_band_gap_eV": 3.71, "stable_charges": [2, 0, -2], "transition_levels": [{"charges": "+2/0", "above_valence_band_eV": 1.17, "below_conduction_band_eV": 2.53}, {"charges": "0/-2", "above_valence_band_eV": 2.84, "below_conduction_band_eV": 0.86}]}, "ground_state": {"method": "r²SCAN", "program": "our DFT code", "energy_above_hull_meV_per_atom": 0, "magnetic_order_without_4f_moments": "none"}, "notes_on_the_results": {"notes": ["VASP then ran DD-RSH-CAM on six of the defect's structures and on the perfect cell, with the atoms held. Those are the states that were stable in r²SCAN or might become so, and the hybrid hasn't tested any other charge. The valence-band top is the perfect cell's highest level, moved by r²SCAN's step from its k-point to the true top, and the gap of 3.7 eV is DD-RSH-CAM's by our DFT code. The 4f electrons of Dy are held in the core, so any band edge, level or trapping that they would bring is left out. DD-RSH-CAM's share of exact exchange falls from 100% at short range to 18% at long range, which is the inverse of the crystal's electronic permittivity, and is half way between at 0.4 Å.", "As the Fermi level rises through the gap, the defect's charge goes from +2 to 0, then −2. (+2/0) lies 1.17 eV above the valence-band top and 2.53 eV below the conduction-band bottom. It takes more than one electron at once (negative U), and there the charge +1 lies 0.25 eV higher. (0/−2) lies 2.84 eV above the valence-band top and 0.86 eV below the conduction-band bottom. It takes more than one electron at once (negative U), and there the charge −1 lies 0.40 eV higher.", "Counting from the valence-band top, the study from r²SCAN's energies, in HSE06's gap of 3.2 eV, has (+2/0) at 0.87 eV; (0/−2) at 2.48 eV. That puts (+2/0) 2.34 eV and (0/−2) 0.73 eV below HSE06's conduction-band bottom.", "At a charge of −2, it has 1 P at 2.19 Å and 2 Dy at 2.66 to 2.79 Å, and one S atom has moved 0.9 Å away from it. At a charge of 0, it has 1 S at 2.07 Å. At a charge of +2, it has 2 S at 2.08 Å.", "At a charge of +2, DD-RSH-CAM leaves a force of 0.7 eV/Å, net of any in the perfect cell, on an atom, so that state might gain up to some tenths of an eV by relaxing."], "on_the_method": {"known_error": "This sort of defect wasn't checked systematically, but donors' levels deeper than 0.1 eV were 0.4 eV from measured ones on average, and anion vacancies' 0.2 eV."}}, "run_times": {"this_property": ["Our DFT code, r²SCAN DFPT permittivity and Born charges with their ground state (48 atoms, 16 k-points, 16-point k-mesh for the field's response in a reduced basis): 7.7 min on 16 vCPUs (AMD EPYC).", "Our DFT code, RPA@r²SCAN dielectric matrix at one q-point with its ground state (48 atoms, 1 k-point, 4,569 empty bands, 100 eV screening cutoff): 5.0 min on 16 vCPUs (AMD EPYC).", "Our DFT code, DD-RSH-CAM single point (48 atoms, 2×2×2 k-mesh): 3.8 min on 32 vCPUs (Intel Xeon).", "Our DFT code, DD-RSH-CAM's screened stand-in single point with band energies (48 atoms, 2×2×2 k-mesh, bands at 2 k-points): 8.0 min on 32 vCPUs (Intel Xeon).", "Our DFT code, r²SCAN single point (48 atoms, 16 k-points): 21 s on 4 vCPUs (Intel Xeon).", "Our DFT code, HSE06 single point with band energies (48 atoms, 2×2×2 k-mesh, bands at 2 k-points): 3.8 min on 32 vCPUs (AMD EPYC).", "Our DFT code, r²SCAN single point with band energies (48 atoms, 16 k-points, bands at 4 k-points): 16 s on 16 vCPUs (AMD EPYC).", "Our DFT code, r²SCAN DFPT Γ-point phonons, permittivity and Born charges with their ground state (48 atoms, 16 k-points, 16-point k-mesh for the field's response in a reduced basis): 17 min on 32 vCPUs (AMD EPYC).", "pydefect, finite-size charge corrections, 27 runs: 2 to 4 s each on 4 vCPUs, summing to 67 s.", "Its runs, timed or not, include those on the perfect crystal, and the semilocal search for the defect's structures."]}}